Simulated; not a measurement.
{"reaction": "GaH2F → GaH + HF", "what": "Reductive elimination of H–F from fluorodihydridogallium, in the gas", "about": "Each species is calculated as one uncharged molecule in vacuum, in its lowest form found, whatever its form in a real solid, liquid or vapour. Molecules are chosen to fill series, and some have never been made.", "series": ["Reductive elimination of H–F from MH2F, in the gas", "Reductive elimination of H–X from GaH2X, in the gas"], "method": {"program": "The DFT code, in Gaussian basis sets, with all electrons and scalar relativity (X2C).", "structures": "Shapes, conformers and spins were searched with the learned potential OrbMol-v2. The lowest few of each spin were then relaxed in PBE0-D3(BJ), which also gave the harmonic vibrations. That used x2c-TZVPPall on C and H, and the energies' basis on other atoms.", "energies": "Single points on those structures, each with a search for lower electronic states, in x2c-TZVPPall (quadruple zeta from K on) with added diffuse functions, and with no counterpoise correction. Open shells are unrestricted, and so is a singlet where that lowers it. Each species has the spin that is lowest in ωB97M-V, which is the main method. ωB97M(2) is a double hybrid.", "CCSD(T)": "On restricted Hartree–Fock orbitals, in x2c-TZVPPall, plus MP2's change on going to x2c-QZVPPall with added diffuse functions. Hf to Hg instead have cc-pwCVTZ-PP and cc-pwCVQZ-PP, with core potentials. The valence is correlated, with any shells just under it, and the rest is frozen. It isn't extrapolated to a complete basis.", "thermal_terms": "An ideal gas at 1 bar, of rigid rotors with PBE0-D3(BJ)'s unscaled harmonic vibrations. The entropy of modes under about 100 cm⁻¹ is damped by Grimme's formula. Only one conformer counts, so entropies and free energies of floppy molecules are rough. All the methods share these terms, and the spin–orbit shift.", "charges_and_bond_orders": "Intrinsic charges and spin populations come from the DFT code's own form of intrinsic atomic orbitals, and bond orders are Wiberg–Mayer indices in similar orbitals.", "spin_orbit_coupling": "Only degenerate radicals' first-order lowering is counted, from their PBE0 orbitals, or for a free atom from the DFT code's built-in PBE atom."}, "check_against_measurements": "This reaction counts as unchecked, as the check had too few cases like it. On 16 measured enthalpies of reductive elimination (of H2, CH4, SiH4 or a halogen, mostly from groups 13 and 14), ωB97M-V is off by a mean of 11 kJ/mol (3.7%), and passes the marks that were set beforehand.", "check_of_the_search": "Of 139 random reactions that were searched again, with 2.5 times the effort and other random starts, 0 of 263 species and 2 of 32 saddles came out over 4 kJ/mol lower. The largest fall in a barrier was 41 kJ/mol (13%). The reaction enthalpies moved by a mean of 0.1 kJ/mol (0.04%). That leaves out 1 whose repeat hadn't ended.", "products_less_reactants": {"enthalpy_at_298_K_kJ_per_mol": {"ωB97M-V": 152.8, "PBE0-D3(BJ)": 156.4, "r²SCAN-D4": 177.9, "ωB97M(2)": 160.5, "CCSD(T)": 147.7}, "agreement": "The 5 values agree on its sign. They span 30 kJ/mol, or 20% of ωB97M-V's.", "its_parts_kJ_per_mol": {"ωB97M-V electronic energy": 152.4, "spin–orbit shift": 0.0, "PBE0-D3(BJ) zero-point energy": -5.6, "heating to 298 K": 5.9}, "PBE0-D3(BJ)_entropy_at_298_K_J_per_mol_K": 120, "ωB97M-V_Gibbs_energy_at_1_bar_kJ_per_mol": {"298 K": 117, "500 K": 92, "700 K": 68}, "D3(BJ)_dispersion's_part_of_PBE0's_value_kJ_per_mol": 1.4}, "barrier": {"path": "One step, in the reactant's spin, in which a hydrogen moves from the centre to the ligand, which leaves. No other mechanism was searched, and one may be faster.", "search": "It's the lowest found in 16 tries with the learned potential OrbMol-v2, refined in PBE0-D3(BJ). It was followed downhill to both sides in PBE0-D3(BJ) too.", "check_against_measurements": "This reaction counts as unchecked, as the check had too few cases like it. A check on 9 measured activation energies (of β-hydride elimination from alkyls of B, Al and Ga, and of the decay of SiH4, Si2H6 and GeH4) missed its marks, as only 5 gave a saddle in PBE0. With ωB97M-V added for such saddles, 9 of the same cases give one, and ωB97M-V is off by a mean of 10 kJ/mol (6.3%), and most on Si2H6, whose saddle lies under its products. Its changes between like molecules are 83% off, and too few are clear for a verdict.", "from_the_separate_reactants_to_the_saddle_without_tunnelling": {"enthalpy_at_298_K_kJ_per_mol": {"ωB97M-V": 230.4, "PBE0-D3(BJ)": 221.0, "r²SCAN-D4": 216.6, "ωB97M(2)": 237.3, "CCSD(T)": 234.4}, "agreement": "The 5 values agree on its sign. They span 21 kJ/mol, or 9% of ωB97M-V's.", "its_parts_kJ_per_mol": {"ωB97M-V electronic energy": 238.4, "spin–orbit shift": 0.0, "PBE0-D3(BJ) zero-point energy": -8.3, "heating to 298 K": 0.2}, "PBE0-D3(BJ)_entropy_at_298_K_J_per_mol_K": 8, "ωB97M-V_Gibbs_energy_at_1_bar_kJ_per_mol": {"298 K": 228, "500 K": 226, "700 K": 225}, "D3(BJ)_dispersion's_part_of_PBE0's_value_kJ_per_mol": 0.0}, "saddle_in_PBE0-D3(BJ)": {"imaginary_wavenumber_cm⁻¹": 1331, "breaking": [{"bond": "Ga–H", "length_Å": 1.621, "order": 0.7}, {"bond": "Ga–F", "length_Å": 2.047, "order": 0.51}], "forming": [{"bond": "F–H", "length_Å": 1.311, "order": 0.23}], "moving_hydrogen's_intrinsic_charge_e": 0.2, "centre's_intrinsic_charge_e": 0.51, "atoms_Å": "Ga 0.000 0.000 0.000; H 0.823 0.877 1.088; H -1.299 -0.380 -0.799; F -0.284 1.542 1.317"}}, "rates": {"method": "Transition-state theory for this one path, with no tunnelling or recrossing. It's capped where the step or its reverse would outrun the collisions of hard spheres 5 Å across. It's the forward rate alone, in the high-pressure limit, so a small molecule at a reactor's pressure can be far slower, and a surface far faster. The rates aren't checked against measurements, and an error of 10 kJ/mol changes one 8-fold at 300 °C. The methods share their entropies, whose error can be tenfold too, and isn't in the spread.", "200 °C": {"log10_of_the_rate_per_s": {"ωB97M-V": -12.0, "PBE0-D3(BJ)": -11.0, "r²SCAN-D4": -10.5, "ωB97M(2)": -12.8, "CCSD(T)": -12.4}, "spread_across_methods_in_powers_of_ten": 2.3, "in_ωB97M-V": {"set_by": "the saddle", "ΔH_kJ_per_mol": 230, "log10_of_the_prefactor_of_exp(−ΔH/RT)_per_s": 13.4}}, "300 °C": {"log10_of_the_rate_per_s": {"ωB97M-V": -7.5, "PBE0-D3(BJ)": -6.6, "r²SCAN-D4": -6.2, "ωB97M(2)": -8.1, "CCSD(T)": -7.9}, "spread_across_methods_in_powers_of_ten": 1.9, "in_ωB97M-V": {"set_by": "the saddle", "ΔH_kJ_per_mol": 230, "log10_of_the_prefactor_of_exp(−ΔH/RT)_per_s": 13.4}}, "400 °C": {"log10_of_the_rate_per_s": {"ωB97M-V": -4.3, "PBE0-D3(BJ)": -3.6, "r²SCAN-D4": -3.3, "ωB97M(2)": -4.9, "CCSD(T)": -4.6}, "spread_across_methods_in_powers_of_ten": 1.6, "in_ωB97M-V": {"set_by": "the saddle", "ΔH_kJ_per_mol": 229, "log10_of_the_prefactor_of_exp(−ΔH/RT)_per_s": 13.4}}}, "species": [{"species": "GaH2F", "name": "fluorodihydridogallium", "formula": "H2FGa", "spin": "singlet", "starts_relaxed": {"by the learned potential": 16, "by DFT, until clearly higher": 3}, "in_PBE0-D3(BJ)": {"bonds_to_the_centre": [{"ligand": "H", "count": 2, "distances_Å": {"Ga–H": 1.54}, "bond_order": 0.92, "relaxed_force_constant_N_per_m": 242, "ligand's_intrinsic_charge_e": -0.16}, {"ligand": "F", "count": 1, "distances_Å": {"Ga–F": 1.752}, "bond_order": 0.7, "relaxed_force_constant_N_per_m": 393, "ligand's_intrinsic_charge_e": -0.58}], "angles_degrees": {"F–Ga–H": [113], "H–Ga–H": [133]}, "centre's_charge_e": {"intrinsic": 0.9, "Bader": 1.44}, "dipole_moment_D": 2.35, "highest_filled_level_eV": -9.0, "orbital_gap_eV": 7.35, "zero_point_energy_kJ_per_mol": 39.8, "entropy_at_298_K_J_per_mol_K": 253, "strongest_harmonic_infrared_bands_[cm⁻¹,km/mol]": [[522, 63], [641, 108], [661, 156], [737, 32], [2047, 198]], "atoms_Å": "Ga 0.000 0.000 0.000; H 1.505 -0.113 0.305; H -0.959 -0.807 -0.895; F -0.783 1.320 0.846"}}, {"species": "GaH", "name": "gallium monohydride", "formula": "HGa", "spin": "singlet", "spins_tried": ["singlet", "triplet"], "starts_relaxed": {"by the learned potential": 14, "by DFT, until clearly higher": 2}, "in_PBE0-D3(BJ)": {"bonds_to_the_centre": [{"ligand": "H", "count": 1, "distances_Å": {"Ga–H": 1.674}, "bond_order": 0.96, "relaxed_force_constant_N_per_m": 145, "ligand's_intrinsic_charge_e": -0.2}], "centre's_charge_e": {"intrinsic": 0.2, "Bader": 0.51}, "dipole_moment_D": 0.47, "highest_filled_level_eV": -5.97, "orbital_gap_eV": 4.27, "zero_point_energy_kJ_per_mol": 9.4, "entropy_at_298_K_J_per_mol_K": 200, "strongest_harmonic_infrared_bands_[cm⁻¹,km/mol]": [[1572, 852]], "atoms_Å": "Ga 0.000 0.000 0.000; H -1.279 0.527 0.943"}}, {"species": "HF", "name": "hydrogen fluoride", "formula": "HF", "smiles": "F", "spin": "singlet"}], "run_times": ["search over shapes, conformers and spins, with the learned potential OrbMol-v2, 3 runs (2 to 4 atoms): 10 to 19 s each on 4 vCPUs (AMD EPYC).", "PBE0-D3(BJ) relaxations and vibrations, in the DFT code, 3 runs (2 to 4 atoms): 4 to 57 s each on 4 vCPUs (AMD EPYC).", "single points in four functionals, with PBE0's charges and bond orders, in the DFT code, 4 runs (2 to 4 atoms): 9 to 26 s each on 4 vCPUs (AMD EPYC).", "CCSD(T) in a triple-zeta basis, and MP2 in a quadruple-zeta one, in the DFT code, 4 runs (2 to 4 atoms): 3 to 13 s each on 4 vCPUs (AMD EPYC).", "search for the saddle point, with the learned potential OrbMol-v2 (4 atoms): 35 s on 4 vCPUs (AMD EPYC).", "PBE0-D3(BJ) saddle search and vibrations, in the DFT code (4 atoms): 68 s on 4 vCPUs (AMD EPYC)."]}